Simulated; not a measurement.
{"formula": "CaY3Co", "space_group": "Pm-3m", "property": "orbital make-up of the electronic states", "method": {"name": "r²SCAN, with Löwdin's projections of the states", "program": "our DFT code", "known_error": "In our tests on 61 crystals, our DFT code and VASP agreed within 0.05 eV on a centre and 1 point on a share nine times in ten, but another choice of orbitals often changes a share by 10 to 60% of itself, and typically moves a centre by 0.1 eV, or by 0.3 for an early metal's d and 0.7 for a metal's p."}, "notes": ["Our DFT code projects the states on free atoms' orbitals, made orthogonal by Löwdin's method, and our own script averages over energy, so counts and shares are approximate.", "A shell's centre is the mean energy of the middle 80% of its filled states, over all its element's atoms, and its marks are the means around their 10% and 90% points. Its count includes its share of the bonds, so a formally empty shell has one too.", "Energies are from the Fermi level, and states are counted down to −12 eV, or −17 for Y 4d. A shell may have gaps between its marks, so its centre is a mean and needn't be a level. Weight in a distant band can pull a mark far out, and the centre too.", "Densities of states are of both spins, and are converged to about 5%, except beside narrow peaks and in dips. Those at the Fermi level are averaged over about 0.1 eV, so beside a steep edge they take in its tail.", "The rest of the states lies in shells that aren't named, such as most elements' outer s, or in no orbital, as between the atoms. Most metals' empty p shells aren't projected on, so their neighbours' counts and shares take in part of that weight.", "The empty d shell of Ca is projected on for the shares, and not for the counts.", "The d shells of Ca and Y are wide enough to take in part of the neighbours' states, so their weight in the filled states and at the Fermi level can be too high.", "The remaining notes are on the crystal's structure and ground state.", "r²SCAN puts the magnetic metals Cr, Fe and Co too low in energy beside many of their compounds, so one that has been made can seem unstable, most of all where that element is among its competing phases.", "r²SCAN can give a metal moments that are too large, or that the real one lacks, and can choose the wrong order."], "structure": {"cell": {"a": 5.358}, "sites": [["Ca", "1a", 0, 0, 0], ["Y", "3c", 0, 0.5, 0.5], ["Co", "1b", 0.5, 0.5, 0.5]], "relaxed_in": "r²SCAN", "starting_structure": "a calculated one from the Alexandria database"}, "values": {"filled_shells": {"Y 4d": {"electrons_per_atom": 2.1, "centre_eV": -1.48, "lower_mark_eV": -2.6, "upper_mark_eV": -0.2}, "Co 3d": {"electrons_per_atom": 8.0, "centre_eV": -1.96, "lower_mark_eV": -2.5, "upper_mark_eV": -1.2}}, "states_at_the_fermi_level_per_eV_per_atom": 1.24, "mean_states_per_eV_per_atom_in_ranges_from_the_fermi_level": {"−1.5 to 0 eV": 0.85, "−0.3 to 0 eV": 0.75, "0 to 0.3 eV": 1.6, "0 to 1.5 eV": 1.41}, "shares_at_the_fermi_level_percent": {"Y 4d": 62, "Ca 3d": 14, "Co 3d": 7, "the rest": 17}, "states_at_the_fermi_level_per_eV_per_atom_of_its_element": {"Ca 3d": 0.89, "Y 4d": 1.28, "Co 3d": 0.46}}, "ground_state": {"method": "r²SCAN", "program": "our DFT code", "energy_above_hull_meV_per_atom": 77, "magnetic_order": "antiferromagnetic"}, "notes_on_the_results": {"notes": ["Within 1.5 eV of the Fermi level the density of states, per eV and atom and averaged over about 0.1 eV, is highest (2.00) at +0.30 eV. It stays above half of that from −0.08 to +0.68 eV. Within 1.5 eV of the Fermi level it is lowest (0.46) at −0.30 eV."]}, "run_times": {"this_property": ["Our DFT code, r²SCAN single point with density of states, 4 runs (10 atoms, 196 k-points, 864-point k-mesh for the density of states, spin-polarised): 24 to 51 s each on 16 vCPUs (AMD EPYC), summing to 2.3 min.", "Of these, the runs added for the analysis of the shells (methods run: r²SCAN) used 21 vCPU-minutes.", "Of these, the runs added for the analysis of the Fermi level (methods run: r²SCAN) used 16 vCPU-minutes.", "A calculation may also rest on runs that weren't added for it."]}}